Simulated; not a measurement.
{"formula": "HfSe2", "space_group": "P-3m1", "property": "doping limits", "method": {"name": "r²SCAN+rVV10 supercells of the charged native defects, at one k-point, corrected for their size, and set against HSE06's band edges, with the energies of some that come near setting a limit from a larger supercell of 108 atoms", "program": "VASP 6.6.1, with our DFT code for the band edges and the permittivity, and pydefect 0.10.1 for the correction", "known_error": "Where two crystals' limits differed by 0.75 eV or more, the one with the lower value had reached the higher measured carrier density in 26 of 26 p-type pairs, mostly against three oxides, and 36 of 47 n-type ones, and in wide gaps the limits can be too hopeful by 0.7 eV or more."}, "notes": ["The limits are from vacancies of Hf and Se; interstitial Hf and Se; the antisites Se on Hf and Hf on Se. Net charges are in brackets, with any spin. With its electrons paired, each is taken at its usual charges, or, if it has none, at growing charges of both signs, up to one that is too great for it, and beyond 4 only as far as its ions' full charges lead. Unpaired electrons are tried where one of those states has a level for them. A listed state needn't be the defect's stable one anywhere in the gap, and at a high charge may include carriers that the host traps beside it. The supercell has 54 atoms, and its images lie 11.3 Å apart. There, at one mean-value k-point, away from Γ, VASP relaxed 38 defect structures with PBEsol, and then, with r²SCAN+rVV10, each defect's best at each charge that it held. A relaxation stops, often at its first step in the second functional, once it is predicted to gain under 4 meV more in the first or 8 meV in the second, and that gain is counted. One that runs out of steps may have up to 50 meV left. The size correction (after Kumagai and Oba) uses a static permittivity of 6 to 44 by axis.", "A limit is the Fermi level at which the first of these native defects costs nothing, and says nothing of whether a dopant dissolves or is shallow.", "The remaining notes are on the crystal's structure and ground state.", "With spin–orbit coupling a gap in r²SCAN+rVV10 is usually too narrow, so it needn't be nearer the real one than the gap without."], "caution": "Some of these results are doubtful; see the notes after them.", "structure": {"cell": {"a": 3.752, "c": 6.207}, "sites": [["Hf", "1a", 0, 0, 0], ["Se", "2d", "1/3", "2/3", 0.2511]], "relaxed_in": "r²SCAN+rVV10", "starting_structure": "a calculated one from the Materials Project"}, "values": {"host_band_gap_eV": 1.16, "p_type_limit_above_valence_band_eV": -0.2, "n_type_limit_below_conduction_band_eV": -1.1, "growth_for_these_limits": "the best for each doping"}, "ground_state": {"method": "r²SCAN+rVV10", "program": "our DFT code", "energy_above_hull_meV_per_atom": 0, "magnetic_order": "none"}, "notes_on_the_results": {"notes": ["Aligned by the mean electrostatic potential, HSE06's valence-band top lies 0.17 eV below r²SCAN+rVV10's, and its conduction-band bottom 0.18 eV above r²SCAN+rVV10's, whose gap is 0.81 eV with the supercell's settings. These values leave out spin–orbit coupling, which narrows the ground state's gap by 0.18 eV. The chemical potentials are bounded by the crystal's competing phases, calculated in our DFT code with r²SCAN+rVV10 at 0 K. Any lower form of its own formula is ignored.", "With r²SCAN+rVV10, VASP also relaxed the defects that come within 0.2 eV of setting a limit in a larger supercell, of 108 atoms whose images lie 14.4 Å apart, and corrected them likewise. That changed their energies by +1.03 eV for interstitial Hf (4+), +0.62 eV for interstitial Hf (3+, spin 1/2) and −0.42 eV for the Hf vacancy (4−). The results include those changes, while the structures and the other defects' energies are the first cell's. The first cell alone gave a p-type limit of 0.06 eV and an n-type limit of −1.20 eV. In our tests, doubling the cell once more moved such defects' pinning levels by 0.03 eV on average, either way, and by 0.16 at most.", "p-type limit: −0.20 eV, counted from the valence-band top into the gap, and so inside the band. Only with the Fermi level there would interstitial Hf (4+) cost nothing. By HSE06's edges that is too near the edge to tell whether p-type doping is hindered. This is in the growth that favours p-type doping most, with chemical potentials, counted from the elements at 0 K, of −4.53 eV for Hf and −0.06 eV for Se, in equilibrium with solid HfSe₃ from the Materials Project.", "In that growth, with the Fermi level at the valence-band top, the formation energies, in the order in which the donors would pin it, are 0.78 eV for interstitial Hf (4+), 1.47 eV for interstitial Hf (3+, spin 1/2), 3.21 eV for Hf on Se (6+), 3.49 eV for Hf on Se (5+, spin 1/2), 4.22 eV for Hf on Se (4+) and 2.14 eV for the Se vacancy (2+). Interstitial Hf (4+) has 6 Se at 2.65 Å.", "n-type limit: −1.10 eV, counted from the conduction-band bottom into the gap, and so inside the band. Only with the Fermi level there would the Hf vacancy (4−) cost nothing. This is in the growth that favours n-type doping most, with chemical potentials, counted from the elements at 0 K, of −0.86 eV for Hf and −1.89 eV for Se, in equilibrium with solid HfSe (structure by analogy). The limit depends on how stable solid HfSe really is, for which only a predicted structure was used.", "In that growth, with the Fermi level at the conduction-band bottom, the formation energies, in the order in which the acceptors would pin it, are 4.40 eV for the Hf vacancy (4−), 5.04 eV for the Hf vacancy (3−, spin 1/2), 4.49 eV for interstitial Se (2−), 5.33 eV for the Hf vacancy (2−, spin 1) and 6.27 eV for the Hf vacancy (−, spin 3/2). Around the Hf vacancy (4−), its 6 nearest Se (at first 2.67 Å away) move about 0.05 Å outwards.", "Se on Hf (2+) and Se on Hf (+) are left out, since each doesn't hold that charge here, and takes electrons from the valence band or from distant atoms. The Se vacancy (+), Hf on Se (2+), the Se vacancy (2−), the Se vacancy (−), interstitial Se (−), Se on Hf (2−), Se on Hf (−), Hf on Se (2−) and Hf on Se (−) are left out, since each doesn't hold that charge here, and gives electrons to the conduction band or to distant atoms. Whether a defect holds a charge was tested only in PBEsol or r²SCAN, so a state that is left out might be held with the Fermi level between r²SCAN's band edge and HSE06's. Both limits lie beyond r²SCAN's own band edges, so such a state could pin the Fermi level sooner. A hole or an electron in a wide orbital that is made of a band's own states is taken to move with that band's edge from r²SCAN to HSE06. The formation energies above include that change, which is 0.18 eV for interstitial Hf (3+, spin 1/2), 0.36 eV for the Hf vacancy (4−), 0.18 eV for the Hf vacancy (3−, spin 1/2), 0.17 eV for the Hf vacancy (−, spin 3/2) and 0.36 eV for interstitial Se (2−). Far inside a band, a charge state that wasn't calculated can form first. So may one that the defect doesn't hold at the band's edge. Such a limit can therefore be too hopeful, by up to about 1 eV.", "The remaining notes are on the crystal's structure and ground state.", "At its size, the gap in r²SCAN+rVV10 is typically 20 to 40% too narrow, by our tests, and can be under half the real one."]}, "run_times": {"this_property": ["Our DFT code, r²SCAN single point, 2 runs (3 atoms): 5 s (144 k-points) and 8 s (600 k-points) on 4 vCPUs (AMD EPYC).", "Our DFT code, r²SCAN single point with band energies, 4 runs (3 atoms): from 5 s (320 k-points, bands at 15 k-points) to 7 s (320 k-points, bands at 207 k-points) on 4 vCPUs (AMD EPYC), summing to 23 s.", "Our DFT code, HSE06 single point with band energies (3 atoms, 243 k-points, bands at 4 k-points): 40 s on 16 vCPUs (AMD EPYC).", "Our DFT code, r²SCAN DFPT Γ-point phonons, permittivity and Born charges with their ground state (3 atoms, 243 k-points, 1,125-point k-mesh for the density and further k-points of its own for the field's response): 58 s on 4 vCPUs (AMD EPYC).", "pydefect, finite-size charge corrections, 54 runs: 2 to 4 s each on 4 vCPUs, summing to 2.1 min.", "Its runs, timed or not, include those on the perfect crystal, and any on an element, but not those behind its hull of competing phases."]}}